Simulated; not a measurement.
{"formula": "Ca8In2Al", "space_group": "Immm", "property": "Bader charges", "method": {"name": "r²SCAN, with Bader's analysis of the density", "program": "our DFT code", "known_error": "In our tests on over 100 crystals, our DFT code's and VASP's mean charges of an element differed by 0.01 e in the median, and by about 0.3 e at most, in perchlorates, where our DFT code's match a calculation with all the electrons."}, "notes": ["Sites are numbered by element in the order of the structure's list, and are given only where an element's atoms differ by 0.05 e or more.", "A Bader charge is not an oxidation state: in a salt it's usually smaller, and in an alloy it also counts how the atoms share the space.", "Our own script averages the atoms' charges, and gives any maximum of the density on a bond between two like atoms of a non-metal or metalloid to those atoms.", "Electrons between the atoms, as in an electride, count as an atom's unless the density has a maximum there."], "caution": "The crystal's structure or ground state is in some doubt; see the notes after the results.", "values": {"mean_charges_e": {"Ca": 1.19, "In": -3.13, "Al": -3.24}, "charges_of_unlike_sites_e": {"Ca1": 1.21, "Ca2": 1.12, "Ca3": 1.21}, "mean_basin_volumes_Å3": {"Ca": 18.9, "In": 68.8, "Al": 69.5}}, "structure": {"cell": {"a": 5.521, "b": 7.691, "c": 16.869}, "sites": [["Ca", "4g", 0, 0.2626, 0], ["Ca", "4i", 0, 0, 0.1832], ["Ca", "8l", 0, 0.2337, 0.3563], ["In", "4j", 0.5, 0, 0.316], ["Al", "2b", 0, 0.5, 0.5]], "relaxed_in": "r²SCAN", "starting_structure": "a calculated one from the Alexandria database"}, "ground_state": {"method": "r²SCAN", "program": "our DFT code", "energy_above_hull_meV_per_atom": 45, "magnetic_order": "ferromagnetic", "kind_of_order_is_decided_in_this_method": false}, "notes_on_the_results": {"notes": ["The remaining notes are on the crystal's structure and ground state.", "The magnetic order is undecided, since no order with opposed spins was tried. DFT often gives a metal weak moments that the real one lacks, so this one's may not be real."]}, "run_times": {"this_property": ["Our DFT code, r²SCAN single point with Bader charges (11 atoms, 243 k-points, spin-polarised): 46 s on 16 vCPUs (AMD EPYC)."]}}